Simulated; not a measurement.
{"formula": "LiAgZrSe3", "space_group": "P2_1/m", "property": "refractive index and optical absorption", "method": {"name": "r²SCAN by independent particles, moved to HSE06's gap, without excitons, local fields, phonons or spin–orbit coupling", "program": "dft", "known_error": "In our tests on 54 crystals with direct gaps over 1.2 eV, it missed the refractive index measured below the gap by 3% on average, while Abbe numbers were about a quarter too high, and absorption near the edge was often only half the measured."}, "notes": ["The onsets share the error of HSE06's gap. In our tests on nine compounds of Cu with an early transition metal, HSE06 was usually too wide, by 0.3 eV on average, and in two such oxides of Ag it was within 0.25.", "The remaining notes are on the crystal's structure and ground state.", "r²SCAN puts Cu's and Ag's filled d levels too high, so such a compound's gap is typically 0.6 to 1.1 eV too narrow, and can close."], "values": {"refractive_index_at_long_wavelengths": 2.88, "electronic_permittivity": 8.27, "refractive_index_at_589_nm": 3.46, "refractive_index_at_589_nm_by_polarisation": {"at 33° from c": 3.11, "at 45° from a": 3.35, "along b": 3.94}, "birefringence_at_long_wavelengths": 0.297, "birefringence_at_589_nm": 0.828, "abbe_number": null, "onset_of_direct_absorption_at_1_per_μm_eV": 1.81, "onset_above_band_gap_eV": 0.26, "onset_of_direct_absorption_at_10_per_μm_eV": 2.02, "direct_absorption_at_589_nm_per_μm": 13, "efficiency_of_an_ideal_solar_cell_0.5_μm_thick_by_direct_absorption_percent": 22.8}, "structure": {"cell": {"a": 7.98, "b": 3.868, "c": 9.162, "beta": 101.87}, "sites": [["Li", "2e", 0.1422, 0.25, 0.1457], ["Ag", "2e", 0.436, 0.25, 0.894], ["Zr", "2e", 0.8172, 0.25, 0.3395], ["Se", "2e", 0.3903, 0.25, 0.6113], ["Se", "2e", 0.7808, 0.25, 0.0373], ["Se", "2e", 0.9313, 0.25, 0.6512]], "relaxed_in": "r²SCAN", "starting_structure": "a calculated one from the Open Quantum Materials Database"}, "ground_state": {"method": "r²SCAN", "program": "dft", "energy_above_hull_meV_per_atom": 49, "magnetic_order": "none"}, "notes_on_the_results": {"notes": ["Every transition is moved up by 0.44 eV, which makes the least direct gap 1.60 eV, as in HSE06. The band gap in HSE06 is 1.55 eV, and without phonons nothing is absorbed between the two.", "The transition across r²SCAN's least direct gap, at Γ, is forbidden or nearly so: its Kane energy 2|p|²/m is under 0.01 eV. The first transition at that point whose mean Kane energy is 1 eV or more lies 0.56 eV higher.", "Some polarisation reaches 1 per μm at 1.79 eV, and at 1.92 eV all of them do, a spread of 0.13 eV. The first polarisation lies along b and the last at 36° from a, 90° apart.", "Up to 9 eV, the mean ε₂, smoothed by 0.1 eV, has peaks of 4.0 at 2.2 eV, 11 at 3.1 eV and 9.0 at 5.1 eV.", "Light of 589 nm lies above the direct gap, so the index there is the real part of a complex one, which we haven't tested and which can change fast with the wavelength. The mean index doesn't rise from 656 nm to 486, where it is 3.57 and 3.44, so it has no Abbe number.", "Sunlight (AM1.5G) offers 27.1 mA/cm² above the band gap of 1.55 eV, of which a film 500 nm thick on a mirror, with no reflection at its front, absorbs 19.8. With only the radiative loss of a perfect absorber with that gap, a film's efficiency would be 22.8%."]}, "run_times": {"this_property": ["HSE06 single point with band energies (12 atoms, 70 k-points, bands at 5 k-points): 30 s on 16 vCPUs (AMD EPYC).", "r²SCAN single point with independent-particle optics (12 atoms, 60 k-points, 30-point k-mesh for the optics, 144 bands, k·p interpolation between the k-points): 63 s on 4 vCPUs (Intel Xeon).", "r²SCAN single point with independent-particle optics (12 atoms, 60 k-points, 1 k-point for the optics, 28 empty bands): 28 s on 4 vCPUs (Intel Xeon).", "Together these used 14 vCPU-minutes."]}}